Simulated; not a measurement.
{"formula": "La6RhZn", "space_group": "I4/mmm", "property": "magnetic ground state among collinear orders", "method": {"name": "r²SCAN", "program": "dft", "known_error": "On metals with no moment on V to Ni or in an f shell in our tests, it told rightly whether a magnet has a net moment or is an antiferromagnet in 4 of 7, gave moments to 7 of 18 that have no magnetic order, and made weak magnets' moments several times too large. Its competing phases and elements may have used any of our builds. Put on one zero, their energies agreed within 0.13 meV per atom in nine of ten, but about one magnetic run in fifty ended in another state."}, "notes": ["The moments are spins alone, and a site's is that within a sphere whose radius is about 0.4 of its atom's shortest bond.", "A label such as La1 counts that element's sites, in the structure's order.", "r²SCAN can give a metal moments that are too large, or that the real one lacks, and can choose the wrong order."], "caution": "Some of these results are doubtful; see the notes after them.", "structure": {"cell": {"a": 5.267, "c": 18.022}, "sites": [["La", "4e", 0, 0, 0.2535], ["La", "8g", 0, 0.5, 0.0978], ["Rh", "2a", 0, 0, 0], ["Zn", "2b", 0, 0, 0.5]], "relaxed_in": "r²SCAN", "starting_structure": "a calculated one from the Alexandria database"}, "values": {"magnetic_order": "antiferromagnetic", "kind_of_order_is_decided_in_this_method": true, "net_moment_μB_per_formula_unit": 0.0, "site_moments_μB": {"La1": [0.08, -0.08], "La2": [0.21, -0.21], "Rh": [0.13, -0.13], "Zn": [0.08, -0.08]}, "list_of_orders": [{"order": "the ground state's order (spins opposed in none of the La2–La2 pairs at 3.53 Å and all at 5.82 Å)", "energy_meV_per_magnetic_atom": -34}, {"order": "spins opposed in all of the La2–La2 pairs at 3.53 Å and all at 5.82 Å", "energy_meV_per_magnetic_atom": -18.9}, {"order": "no moments", "energy_meV_per_magnetic_atom": 0}]}, "ground_state": {"method": "r²SCAN", "program": "dft", "energy_above_hull_meV_per_atom": 76}, "notes_on_the_results": {"notes": ["By their coarse meshes of k-points, the list's energies can be several meV off.", "Spins are parallel out to 5.27 Å, and opposed in all of the La2–La2 pairs at 5.48 Å and in none of the La2–Rh pairs at 6.15 Å. The spins form (001) layers 1.8 to 5.5 Å apart, three up and three down.", "This is the lowest state found from nine collinear starts. The list's distances and energies, per magnetic atom, are from rougher runs with fewer k-points, on the structure relaxed from parallel spins. With the two compared states relaxed and with the full k-points, this state lies 45 meV per magnetic atom below the state without moments. The atoms that count as magnetic here are 2/3 of the La and all of the Rh."]}}